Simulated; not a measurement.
{"formula": "Ti2AlC", "space_group": "R-3m", "property": "Bader charges", "method": {"name": "r²SCAN, with Bader's analysis of the density", "program": "our DFT code", "known_error": "In our tests on over 100 crystals, our DFT code's and VASP's mean charges of an element differed by 0.01 e in the median, and by about 0.3 e at most, in perchlorates, where our DFT code's match a calculation with all the electrons."}, "notes": ["A Bader charge is not an oxidation state: in a salt it's usually smaller, and in an alloy it also counts how the atoms share the space.", "Our own script averages the atoms' charges, and gives any maximum of the density on a bond between two like atoms of a non-metal or metalloid to those atoms.", "Electrons between the atoms, as in an electride, count as an atom's unless the density has a maximum there."], "caution": "The crystal's structure or ground state is in some doubt; see the notes after the results.", "structure": {"cell": {"a": 3.056, "c": 20.656}, "sites": [["Ti", "6c", 0, 0, 0.2221], ["Al", "3a", 0, 0, 0], ["C", "3b", 0, 0, 0.5]], "relaxed_in": "r²SCAN", "starting_structure": "a calculated one from the Alexandria database"}, "values": {"mean_charges_e": {"Ti": 1.45, "Al": -0.85, "C": -2.06}, "mean_basin_volumes_Å3": {"Ti": 10.0, "Al": 22.8, "C": 12.9}}, "ground_state": {"method": "r²SCAN", "program": "our DFT code", "energy_above_hull_meV_per_atom": 47, "magnetic_order": "none"}, "notes_on_the_results": {"notes": ["The remaining notes are on the crystal's structure and ground state.", "The crystal lies 47 meV per atom above another structure of this formula, one from the Materials Project in space group P6_3/mmc."]}, "run_times": {"this_property": ["Our DFT code, r²SCAN single point with Bader charges (4 atoms, 4,624 k-points): 11 s on 4 vCPUs (AMD EPYC)."]}}